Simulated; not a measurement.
{"formula": "ScCuBi2", "space_group": "P4/nmm", "property": "optical response and colour of a metal", "method": {"name": "r²SCAN", "program": "dft", "known_error": "In our tests on 21 metals, its reflectance near 633 nm missed the measured one by 4 percentage points in the median, but by 19 to 28 in copper, TiN and AuAl₂, and in an earlier test by 38 in VN."}, "notes": ["The spectrum is that of independent particles, without local fields or spin–orbit coupling. The free electrons' damping isn't calculated, but taken as 0.1 eV. The transitions between bands are smeared by 0.1 eV, and their lifetimes, which would smooth peaks and dips, are left out.", "A reflectance is a flat surface's at normal incidence, and the colour is that of its mirror reflection in daylight. They and ε are means over polarisations. The film is free-standing and has that mean ε, and the sunlight is AM1.5G. The sphere is far smaller than the wavelength, and a value for a range is a mean over photon energy.", "r²SCAN puts the filled d bands of Cu too high, so any transitions from them begin too low, in a true metal by some tenths of an eV.", "The lowest plasmon is taken as the first energy at which ε₁ rises through zero with an ε₂ under 2, or under 5 if that zero is sharp. The strongest peak of energy loss can lie far higher. Over 8 eV ε₁ often grazes zero, so the plasmon can be many eV wide, and another zero could have counted. Its energy hasn't been tested against measurement."], "structure": {"origin_choice": 2, "cell": {"a": 4.423, "c": 9.38}, "sites": [["Sc", "2c", 0.25, 0.25, 0.2384], ["Cu", "2a", 0.75, 0.25, 0], ["Bi", "2b", 0.75, 0.25, 0.5], ["Bi", "2c", 0.25, 0.25, 0.8292]], "relaxed_in": "r²SCAN", "starting_structure": "a calculated one from the Alexandria database"}, "values": {"unscreened_plasma_energy_of_free_electrons_eV": 4.93, "least_unscreened_plasma_energy_over_polarisations_eV": 3.25, "polarisation_of_plasmon_and_onset": "across c", "lowest_plasmon_eV": 14.38, "interband_onset_eV": null, "reflectance_percent": {"450 nm": 61, "550 nm": 61, "633 nm": 62, "650 nm": 62}, "permittivity_at_633_nm": {"ε1": -5.3, "ε2": 26}, "interband_ε2": {"0.5 eV": 54, "0.75 eV": 30, "1 eV": 32, "1.25 eV": 36, "1.5 eV": 34, "2 eV": 26, "3 eV": 14, "5 eV": 8.5}, "plasmonic_quality_−ε1/ε2_at_633_nm": 0.2, "colour_CIELAB": {"L*": 82, "a*": 1, "b*": 0, "C*": 1}, "sunlight_absorbed_by_an_opaque_piece_percent": 36, "daylight_through_a_10_nm_film_percent": 18, "width_of_hyperbolic_range_eV": 0.0, "absorption_of_a_small_sphere_in_water_um2_per_um3": {"400 to 700 nm": 13, "700 to 1350 nm": 3.9}, "mean_interband_ε2_from_800_to_2500_nm": 35}, "ground_state": {"method": "r²SCAN", "program": "dft", "energy_above_hull_meV_per_atom": 162, "magnetic_order": "none"}, "notes_on_the_results": {"notes": ["The free electrons' plasma energy is 4.93 eV (5.6 across c and 3.2 along c). The plasmon is given for light polarised across c, where the crystal conducts best. With the transitions between bands, the lowest plasmon lies at 14.38 eV, where that polarisation's ε₁ rises through zero and ε₂, with the free electrons' part, is 0.49.", "For light polarised across c, the ε₂ of the transitions between bands is already over 1 at 0.3 eV, the lowest energy that is looked at, so no onset is given. A clear window, in which it stays under 1 just above the plasmon, is looked for only where the plasmon lies under 5 eV.", "At 633 nm, depending on the polarisation, it reflects 61% across c and 63% along c, a contrast of 2 points.", "The absorption of a small sphere of it in water has no strong, clear peak between 0.5 and 5 eV, but rises to 63 μm² per μm³ by 5 eV. The sphere's plasmon needs ε₁ near −3.5 and a small ε₂.", "From 0.52 eV to 1.73 eV, ε₁ is negative for one polarisation and positive for another. But to count as hyperbolic it has to be larger in size than ε₂ in both, and no such range is 0.05 eV wide. Within that stretch it comes nearest at 0.88 eV, where ε is −19 + 36i across c and 15 + 29i along c."]}, "run_times": {"this_property": ["r²SCAN single point with independent-particle optics (8 atoms, 300 k-points, 75-point k-mesh for the optics, 124 bands, k·p interpolation between the k-points): 93 s on 4 vCPUs (Intel Xeon)."]}}